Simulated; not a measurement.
{"series": "Zr(CH3NCH2)(N(CH3)2)* → Zr(N(CH3)2)* + CH3NCH2*, on the clean faces of conductors", "what_changes": "the face", "about": "These values are gathered from the members' own records, and the series may have further members that aren't given here. A pair of members is compared in the methods that have both. The methods disagree on it if two put it in opposite orders, each by more than any stated margin, and it's otherwise too close to tell if one is within that margin. Signs are counted likewise. A percentage is null where the mean size is within the margin. Agreement between methods doesn't show that they're right.", "quantities": [{"quantity": "the reaction's energy, in eV", "methods_and_checks": ["Plane-wave PAW DFT. rev-vdW-DF2 made the structures and vibrations, from starts that learned potentials proposed, and r²SCAN+rVV10, optB88-vdW and RPBE are single points on those structures. optB88-vdW is close kin to rev-vdW-DF2, so their agreement shows little, and RPBE has no dispersion, so it binds large fragments too weakly. A star marks what is adsorbed. Each fragment is alone in its cell on a clean face, where a film that grows is crowded and rough. Energies are electronic, with no zero-point energy unless they say so. Against 9 binding energies of H, O and small molecules on Ru, Rh and Ir, derived from measurements, the mean absolute error was 0.33 eV (29% of the mean size) in rev-vdW-DF2, 0.49 (43%) in r²SCAN+rVV10, 0.33 (29%) in optB88-vdW and 0.29 (25%) in RPBE. In rev-vdW-DF2, all of them were too strong. RPBE's error is mostly that of NH₃ and two alkanes, which it binds too weakly or not at all. In rev-vdW-DF2, 7 differences between them of over 0.2 eV (0.61 on average) were 25% off, and 100% had the right sign. So rev-vdW-DF2 missed our pass mark (0.2 eV and 25%, with differences under 50% off and 85% right in sign). Trends between faces are barely tested. No measured case had a halogen, a precursor or a large ligand, or was on Mo or a compound. In all 26 whole reactions that were checked against tabulated enthalpies (of metal halides, carbonyls and RuO₄), all four methods put the way from the gaseous precursor to the film too far uphill, by a mean 1.6 to 1.9 eV a molecule (47% to 57% of the mean size). Their spread doesn't show this error, and how it's shared among the steps is unknown."], "members": [{"member": "D0₂₃-ZrAl₃(110)", "rev-vdW-DF2": 0.96, "r²SCAN+rVV10": 1.08, "optB88-vdW": 0.91, "RPBE": 0.66}, {"member": "ZrSi₂(021)", "rev-vdW-DF2": 0.12, "r²SCAN+rVV10": 0.09, "optB88-vdW": 0.1, "RPBE": -0.06}], "agreement": {"margin": 0.05, "all methods but RPBE": {"on_each_member's_sign": {"agree": 2, "disagree": 0}, "on_each_pair's_order": {"agree": 1, "disagree": 0}}, "all methods": {"on_each_member's_sign": {"agree": 1, "disagree": 1}, "on_each_pair's_order": {"agree": 1, "disagree": 0}}, "r²SCAN+rVV10 against rev-vdW-DF2": {"on_each_member's_sign": {"agree": 2, "disagree": 0}, "on_each_pair's_order": {"agree": 1, "disagree": 0}, "mean_difference": 0.045, "mean_absolute_difference_as_percent_of_the_mean_size": 13.9, "mean_absolute_difference_in_changes_between_members_as_percent_of_their_mean_size": 17.9}, "optB88-vdW against rev-vdW-DF2": {"on_each_member's_sign": {"agree": 2, "disagree": 0}, "on_each_pair's_order": {"agree": 1, "disagree": 0}, "mean_difference": -0.035, "mean_absolute_difference_as_percent_of_the_mean_size": 6.5, "mean_absolute_difference_in_changes_between_members_as_percent_of_their_mean_size": 3.6}, "RPBE against rev-vdW-DF2": {"on_each_member's_sign": {"agree": 1, "disagree": 1}, "on_each_pair's_order": {"agree": 1, "disagree": 0}, "mean_difference": -0.24, "mean_absolute_difference_as_percent_of_the_mean_size": 44.4, "mean_absolute_difference_in_changes_between_members_as_percent_of_their_mean_size": 14.3}}}, {"quantity": "the barrier, as the rise from the reactants to the highest of them, the top and the products, in eV", "methods_and_checks": ["Plane-wave PAW DFT. rev-vdW-DF2 made the structures and vibrations, from starts that learned potentials proposed, and r²SCAN+rVV10, optB88-vdW and RPBE are single points on those structures. optB88-vdW is close kin to rev-vdW-DF2, so their agreement shows little, and RPBE has no dispersion, so it binds large fragments too weakly. A star marks what is adsorbed. Each fragment is alone in its cell on a clean face, where a film that grows is crowded and rough. Energies are electronic, with no zero-point energy unless they say so. Against 15 barriers of small molecules on Ru, Rh, Ir and NiAl, derived from measurements (three are those of functionals that match molecular beams, one of them RPBE), the mean absolute error was 0.41 eV (46% of the mean size) in rev-vdW-DF2, 0.50 (55%) in r²SCAN+rVV10, 0.35 (39%) in optB88-vdW and 0.16 (18%) in RPBE. On average rev-vdW-DF2 put the 7 from the gas 0.56 eV (77%) too low, the 5 splittings on the surface 0.29 eV (31%) too low and the 3 recombinations 0.28 eV (22%) too high. In rev-vdW-DF2, 29 differences between them of over 0.2 eV (0.87 on average) were 58% off, and 86% had the right sign. So rev-vdW-DF2 missed our pass mark (0.2 eV and 25%, with differences under 50% off and 85% right in sign). RPBE met it. Trends between faces are barely tested. No measured case had a halogen, a precursor or a large ligand, or was on Mo or a silicide. In all 26 whole reactions that were checked against tabulated enthalpies (of metal halides, carbonyls and RuO₄), all four methods put the way from the gaseous precursor to the film too far uphill, by a mean 1.6 to 1.9 eV a molecule (47% to 57% of the mean size). Their spread doesn't show this error, and how it's shared among the steps is unknown."], "members": [{"member": "D0₂₃-ZrAl₃(110)", "rev-vdW-DF2": 1.47, "r²SCAN+rVV10": 1.62, "optB88-vdW": 1.38, "RPBE": 1.01}, {"member": "ZrSi₂(021)", "note": "On a rigid slab the saddle has no imaginary mode, so its lowest one is left out of the rates.", "rev-vdW-DF2": 1.12, "r²SCAN+rVV10": 1.21, "optB88-vdW": 1.07, "RPBE": 1.01}], "agreement": {"margin": 0.05, "all methods but RPBE": {"on_each_member's_sign": {"agree": 2, "disagree": 0}, "on_each_pair's_order": {"agree": 1, "disagree": 0}}, "all methods": {"on_each_member's_sign": {"agree": 2, "disagree": 0}, "on_each_pair's_order": {"agree": 0, "disagree": 0, "too_close_to_tell": 1}}, "r²SCAN+rVV10 against rev-vdW-DF2": {"on_each_member's_sign": {"agree": 2, "disagree": 0}, "on_each_pair's_order": {"agree": 1, "disagree": 0}, "mean_difference": 0.12, "mean_absolute_difference_as_percent_of_the_mean_size": 9.3, "mean_absolute_difference_in_changes_between_members_as_percent_of_their_mean_size": 17.1}, "optB88-vdW against rev-vdW-DF2": {"on_each_member's_sign": {"agree": 2, "disagree": 0}, "on_each_pair's_order": {"agree": 1, "disagree": 0}, "mean_difference": -0.07, "mean_absolute_difference_as_percent_of_the_mean_size": 5.4, "mean_absolute_difference_in_changes_between_members_as_percent_of_their_mean_size": 11.4}, "RPBE against rev-vdW-DF2": {"on_each_member's_sign": {"agree": 2, "disagree": 0}, "on_each_pair's_order": {"agree": 0, "disagree": 0, "too_close_to_tell": 1}, "mean_difference": -0.285, "mean_absolute_difference_as_percent_of_the_mean_size": 22.0, "mean_absolute_difference_in_changes_between_members_as_percent_of_their_mean_size": 100.0}}}]}